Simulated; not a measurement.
{"property": "hyperfine couplings of a paramagnetic defect, as ESR and ENDOR would see them", "host": "β-Si₃N₄", "formula": "Si3N4", "defect": "Hf on a site of Si next to O on a site of N", "symbol": "Hf_Si–O_N", "charge": 0, "spin_S": "1/2", "lies_on": "site 1 of N's 2 kinds (3 Si at a mean 1.73 Å in the crystal)", "method": "Every coupling is calculated by DFT, and not measured, in the plane-wave PAW program VASP 6.6.1 (a patched build), with the tensors as in Szász, Hornos, Marsman and Gali (Phys. Rev. B 88, 075202). Each is under its method's name: the screened hybrid HSE06; DD-PBE0, an unscreened hybrid with a share of 1/ε∞ = 0.248 of exact exchange (with ε∞ from r²SCAN in our DFT code); the meta-GGA r²SCAN; or the GGA PBEsol. With less exact exchange a trapped carrier tends to spread further. The cell has 168 sites, on r²SCAN's lattice from our DFT code, with the Γ point alone, a cutoff of 400 eV and the PAW files Hf_sv, N, O and Si_GW. The starting structure and the spin came from an earlier search over sites, shapes and spins, in r²SCAN and HSE06 in our DFT code. HSE06 relaxed it at that spin, aiming at forces under 0.05 eV/Å. Each method was then made self-consistent at that one structure and spin, from HSE06's orbitals. The contact term includes VASP's perturbative term for the core's polarisation at N and O, which VASP finds with a GGA's potential in every method. It leaves out the frozen core's polarisation at Hf and Si. No quadrupole coupling is given for Hf, as the field gradient there depends too much on the PAW file or on spin–orbit coupling. The calculation is scalar-relativistic, with no spin–orbit coupling, and so has no g shift and no orbital term. It has no vibrations either. Nuclear spins, moments and abundances are from EasySpin's table, after Stone (IAEA INDC(NDS)-0658 and 0650).", "lab_check": "Couplings of a host's own d metal, or of a guest like it, with spin in its d shell are hardly checked, and may be as poor as those of other transition metals. For transition-metal guests' own nuclei, the method missed its check against 28 measured couplings: HSE06's median error in a coupling's size was 39%, with 8 within 30%. DD-PBE0's was 39%, r²SCAN's 51% and PBEsol's 48%. Even the 16 d³ and d⁵ ions of V to Fe, which have little orbital moment, were all too small in size in HSE06, by 30 to 57%. The 5 d⁷ and d⁸ ions of Co, Ni and Cu, whose orbital term is left out, were all too large, by 15 to 216%. For nuclei other than transition-metal guests' own, the method passed its check against 73 measured couplings of 45 centres: HSE06's median error in a coupling's size was 7%, with 65 within 30%. DD-PBE0's was 7%, r²SCAN's 10% and PBEsol's 19%. HSE06's median error in 16 measured quadrupole couplings' sizes was 8%, and 58 of 71 centres had the point group of their source's model. Signs weren't checked, and many of the measured values were read from abstracts or from others' tables. Another 8 measured centres have no finished calculation.", "known_error": "In tests in HSE06 on a few centres, the largest coupling of the atom with the most spin changed by up to 7% in a cell twice as large (5 centres, in SiC, AlN, Si₃N₄ and HfO₂), by up to 3% with a higher cutoff and finer grids (9 centres), and by under 1% when relaxed further (10). In the first two of those tests, weaker couplings changed by up to 11% and 6%. All of those were at the Γ point. For five more centres in smaller cells of InGaZnO₄, In₂O₃ and ZnO, three of them at a mean-value point, the higher cutoff and finer grids changed none by over 4%. In narrower gaps the spin reaches further, and the errors are larger: for Se⁺ in Si, in PBEsol, 512 sites on a mesh changed the nearest Si's coupling by about 20%, and a weaker one by over a factor of two. Each PAW file was tested on a few small radicals or free ions, against all-electron X2C in PySCF in the same functional, with the coupling's operator by our own code. Each isotope below has VASP's error in a for the worst test with s-like spin, and for the worst with pure p or d spin, whose a comes from polarisation alone, where there was such a test. Those errors are percentages of the all-electron HSE06 value, and a positive one lies on the side away from zero. With p or d spin, much of r²SCAN's and PBEsol's difference from HSE06 in a is this error in the core's treatment, so b and the atoms' spins compare the functionals more fairly. The field gradients weren't tested in that way. Quadrupole couplings of B, Zn, Ga, Ge and In may be somewhat off. Searching 61 defects again, with three times the random moves, found a lower state at 7 of their 183 stable charges (4%).", "definitions": "Couplings are for H = S·A·I, with the state's whole spin S, and include the sign of the isotope's magnetic moment. The isotropic part a is the contact term. The axial part b is half of the dipolar principal value of largest size, so an axial tensor has a + 2b along its axis and a − b across it. At g = 2, 28.0 MHz splits a line by 1 mT. Vzz is the electric field gradient's principal value of largest size, and η is |Vxx − Vyy|/|Vzz|. In the methods other than HSE06, b and Vzz are from the principal values whose axes lie nearest to HSE06's. An atom's spin is the net spin, in electrons, of all the space that is nearer to it than to any other atom, so a vacancy's is shared among its neighbours. The parts by angular momentum are those within its PAW sphere, which misses much of a diffuse orbital and can take in some of a neighbour's. Places are in Å from the defect's middle. They and the axes are in the Cartesian frame of the primitive cell below. A small v is a vacancy.", "notes": ["In the search this charge was never the lowest, at any Fermi level in the gap, so it would be seen only out of equilibrium, as after light or irradiation.", "Spin lies in the d shell of Hf. Except in high-spin d⁵ and octahedral d³, the missing orbital term can change its couplings by up to a factor of three, or even their sign."], "structure_in_HSE06": {"in_words": "One Hf lies 0.33 Å from a 4-fold site of Si, with 4 N at 1.99 to 2.61 Å and 1 O at 2.08 Å. One O lies 0.39 Å from a 3-fold site of N, with 2 Si at 1.70 Å and 1 Hf at 2.08 Å. Those two atoms are 2.08 Å apart.", "atoms_as_element_x_y_z_spin": ["Hf -0.72 0.75 0.00 0.47", "O 0.72 -0.75 0.00 0.03", "Si 2.17 0.13 0.00 0.01", "Si 0.27 -2.39 0.00 0.00", "N -1.02 1.61 1.77 0.04", "N -1.02 1.61 -1.76 0.04", "N -2.41 -0.49 0.00 0.03"]}, "spin_on_all_atoms_by_element": {"HSE06": {"Hf": 0.47, "N": 0.26, "O": 0.03, "Si": 0.24}, "DD-PBE0": {"Hf": 0.47, "N": 0.26, "O": 0.03, "Si": 0.24}, "r²SCAN": {"Hf": 0.45, "N": 0.27, "O": 0.03, "Si": 0.25}, "PBEsol": {"Hf": 0.41, "N": 0.28, "O": 0.03, "Si": 0.28}}, "isotopes": {"¹⁷⁷Hf": {"I": "7/2", "γ/2π_MHz/T": 1.728, "Q_barn": 3.37, "natural_abundance_percent": 18.6, "tests_on_radicals": {"with pure d spin": "none", "with s-like spin": {"all_electron_a_in_HSE06_MHz": 511, "VASP's_error_percent": {"HSE06": 10, "r²SCAN": 10, "PBEsol": 12}}, "VASP's_error_in_b_in_HSE06_percent": -7}}, "¹⁷O": {"I": "5/2", "γ/2π_MHz/T": -5.774, "Q_barn": -0.0256, "natural_abundance_percent": 0.038, "tests_on_radicals": {"with s-like spin": {"all_electron_a_in_HSE06_MHz": -275, "VASP's_error_percent": {"HSE06": 3, "r²SCAN": 15, "PBEsol": 6}}, "with pure p spin": {"all_electron_a_in_HSE06_MHz": -58.8, "VASP's_error_percent": {"HSE06": 5, "r²SCAN": 69, "PBEsol": 19}}, "VASP's_error_in_b_in_HSE06_percent": 2}}, "²⁹Si": {"I": "1/2", "γ/2π_MHz/T": -8.465, "natural_abundance_percent": 4.6832, "tests_on_radicals": {"with s-like spin": {"all_electron_a_in_HSE06_MHz": -416, "VASP's_error_percent": {"HSE06": 1, "r²SCAN": -5, "PBEsol": 2}}, "with pure p spin": {"all_electron_a_in_HSE06_MHz": -145, "VASP's_error_percent": {"HSE06": 3, "r²SCAN": -15, "PBEsol": 8}}, "VASP's_error_in_b_in_HSE06_percent": -1}}, "¹⁴N": {"I": "1", "γ/2π_MHz/T": 3.078, "Q_barn": 0.02044, "natural_abundance_percent": 99.632, "tests_on_radicals": {"with s-like spin": {"all_electron_a_in_HSE06_MHz": 127, "VASP's_error_percent": {"HSE06": 2, "r²SCAN": 13, "PBEsol": 5}}, "with pure p spin": {"all_electron_a_in_HSE06_MHz": 26.2, "VASP's_error_percent": {"HSE06": 6, "r²SCAN": 67, "PBEsol": 22}}, "VASP's_error_in_b_in_HSE06_percent": 3}}}, "about_the_shells": "No symmetry was imposed on the runs. The approximate point group has those of the crystal's operations that keep the nearby atoms within 0.07 Å (0.2 Å in a flexible network, if its bonds match), and the main spins and their couplings within 15%, in HSE06 or on a mesh if one was run. Spins and tensors are averaged over it, since the supercell and its k-point often have less symmetry than the defect. Where they split like nuclei by more than that, the group found is too low. A shell is the nuclei of one element that lie about as far from the defect's middle and whose principal values match within about 5% of the largest, by symmetry or by chance. Its values are their mean, and its place, neighbours and axis are those of one of them. Only the defect's own atoms, those with the most spin and the most strongly coupled are given, and none that lies nearly as close to the defect's image in the next cell. The values are for one frozen structure, whose spin can be gathered on fewer atoms than ESR finds. A real centre that hops or tunnels between like distortions shows their average, and one on another of the host's sites may differ.", "approximate_point_group": "Cs", "shells": [{"nucleus": "¹⁷⁷Hf", "count": 1, "role": "the defect's own and the one with the most spin in HSE06", "place_Å": "-0.72 0.75 0.00", "neighbours": "4 N at 1.99 to 2.61 Å and 1 O at 2.08 Å", "spin_on_each_atom": {"HSE06": 0.466, "DD-PBE0": 0.465, "r²SCAN": 0.449, "PBEsol": 0.407}, "spin_in_its_sphere_in_HSE06": {"s": 0.003, "p": 0.005, "d": 0.392}, "isotropic_a_MHz": {"HSE06": -3.29, "DD-PBE0": -1.85}, "axial_b_MHz": {"HSE06": 12.8, "DD-PBE0": 13.0, "r²SCAN": 10.8, "PBEsol": 13.1}, "principal_values_in_HSE06_MHz": [22.3, -18.5, -13.7], "axis_of_b_in_HSE06": "-0.07 1.00 0.00"}, {"nucleus": "¹⁷O", "count": 1, "role": "the defect's own", "place_Å": "0.72 -0.75 0.00", "from_the_nearest_atom_with_the_most_spin_Å": 2.08, "neighbours": "2 Si at 1.70 Å and 1 Hf at 2.08 Å", "spin_on_each_atom": {"HSE06": 0.033, "DD-PBE0": 0.033, "r²SCAN": 0.031, "PBEsol": 0.034}, "spin_in_its_sphere_in_HSE06": {"p": 0.002}, "isotropic_a_MHz": {"HSE06": 3.02, "DD-PBE0": 2.92, "r²SCAN": 0.05, "PBEsol": 2.13}, "core's_part_of_a_in_HSE06_MHz": 0.61, "axial_b_MHz": {"HSE06": -2.19, "DD-PBE0": -2.18, "r²SCAN": -2.04, "PBEsol": -2.21}, "principal_values_in_HSE06_MHz": [5.23, 5.18, -1.35], "axis_of_b_in_HSE06": "0.84 0.54 0.00", "quadrupole_coupling_eQVzz/h_MHz": {"HSE06": -5.07, "DD-PBE0": -5.07, "r²SCAN": -5.0, "PBEsol": -4.72}, "η_in_HSE06": 0.54}, {"nucleus": "²⁹Si", "count": 2, "place_Å": "-0.99 0.54 -3.03", "from_the_nearest_atom_with_the_most_spin_Å": 3.05, "neighbours": "4 N at 1.66 to 1.76 Å", "spin_on_each_atom": {"HSE06": 0.014, "DD-PBE0": 0.014, "r²SCAN": 0.015, "PBEsol": 0.014}, "spin_in_its_sphere_in_HSE06": {"s": 0.006, "p": 0.008, "d": 0.001}, "isotropic_a_MHz": {"HSE06": -55.9, "DD-PBE0": -55.9, "r²SCAN": -59.5, "PBEsol": -58.7}, "axial_b_MHz": {"HSE06": -2.88, "DD-PBE0": -2.89, "r²SCAN": -2.97, "PBEsol": -2.8}, "principal_values_in_HSE06_MHz": [-61.6, -53.2, -52.8], "axis_of_b_in_HSE06": "-0.18 0.59 0.78"}, {"nucleus": "²⁹Si", "count": 1, "place_Å": "-3.61 4.38 0.00", "from_the_nearest_atom_with_the_most_spin_Å": 4.64, "neighbours": "4 N at 1.73 to 1.74 Å", "spin_on_each_atom": {"HSE06": 0.013, "DD-PBE0": 0.013, "r²SCAN": 0.015, "PBEsol": 0.014}, "spin_in_its_sphere_in_HSE06": {"s": 0.005, "p": 0.007, "d": 0.001}, "isotropic_a_MHz": {"HSE06": -43.3, "DD-PBE0": -43.3, "r²SCAN": -50.2, "PBEsol": -51.5}, "axial_b_MHz": {"HSE06": -2.51, "DD-PBE0": -2.52, "r²SCAN": -2.78, "PBEsol": -2.59}, "principal_values_in_HSE06_MHz": [-48.3, -40.9, -40.8], "axis_of_b_in_HSE06": "0.98 -0.22 0.00"}, {"nucleus": "¹⁴N", "count": 1, "place_Å": "-2.03 3.68 0.00", "from_the_nearest_atom_with_the_most_spin_Å": 3.21, "neighbours": "3 Si at 1.73 to 1.75 Å", "spin_on_each_atom": {"HSE06": 0.044, "DD-PBE0": 0.044, "r²SCAN": 0.047, "PBEsol": 0.044}, "spin_in_its_sphere_in_HSE06": {"s": 0.006, "p": 0.012}, "isotropic_a_MHz": {"HSE06": 20.0, "DD-PBE0": 20.1, "r²SCAN": 23.1, "PBEsol": 19.6}, "core's_part_of_a_in_HSE06_MHz": -0.6, "axial_b_MHz": {"HSE06": 1.2, "DD-PBE0": 1.21, "r²SCAN": 1.34, "PBEsol": 1.19}, "principal_values_in_HSE06_MHz": [22.4, 18.9, 18.7], "axis_of_b_in_HSE06": "-0.57 0.82 0.00", "quadrupole_coupling_eQVzz/h_MHz": {"HSE06": -2.18, "DD-PBE0": -2.19, "r²SCAN": -2.1, "PBEsol": -2.02}, "η_in_HSE06": 0.25}, {"nucleus": "²⁹Si", "count": 1, "place_Å": "2.17 0.13 0.00", "from_the_nearest_atom_with_the_most_spin_Å": 2.96, "neighbours": "1 O at 1.70 Å and 3 N at 1.70 to 1.75 Å", "spin_on_each_atom": {"HSE06": 0.015, "DD-PBE0": 0.015, "r²SCAN": 0.015, "PBEsol": 0.021}, "spin_in_its_sphere_in_HSE06": {"s": 0.001, "p": 0.001, "d": 0.005}, "isotropic_a_MHz": {"HSE06": -11.7, "DD-PBE0": -11.6, "r²SCAN": -12.5, "PBEsol": -15.1}, "axial_b_MHz": {"HSE06": -0.65, "DD-PBE0": -0.64, "r²SCAN": -0.71, "PBEsol": -1.32}, "principal_values_in_HSE06_MHz": [-13.0, -11.4, -10.7], "axis_of_b_in_HSE06": "0.83 -0.56 0.00"}, {"nucleus": "²⁹Si", "count": 1, "place_Å": "0.27 -2.39 0.00", "from_the_nearest_atom_with_the_most_spin_Å": 3.29, "neighbours": "1 O at 1.70 Å and 3 N at 1.70 to 1.71 Å", "spin_on_each_atom": {"HSE06": 0.004, "DD-PBE0": 0.004, "r²SCAN": 0.003, "PBEsol": 0.005}, "spin_in_its_sphere_in_HSE06": {"s": 0.001, "p": 0.002}, "isotropic_a_MHz": {"HSE06": -10.5, "DD-PBE0": -10.6, "r²SCAN": -9.97, "PBEsol": -11.2}, "axial_b_MHz": {"HSE06": -0.92, "DD-PBE0": -0.92, "r²SCAN": -0.89, "PBEsol": -1.16}, "principal_values_in_HSE06_MHz": [-12.4, -9.73, -9.49], "axis_of_b_in_HSE06": "0.25 0.97 0.00"}, {"nucleus": "²⁹Si", "count": 2, "place_Å": "-1.17 3.26 1.48", "from_the_nearest_atom_with_the_most_spin_Å": 2.95, "neighbours": "4 N at 1.68 to 1.76 Å", "spin_on_each_atom": {"HSE06": 0.071, "DD-PBE0": 0.072, "r²SCAN": 0.073, "PBEsol": 0.073}, "spin_in_its_sphere_in_HSE06": {"s": 0.001, "p": 0.008, "d": 0.014}, "isotropic_a_MHz": {"HSE06": -4.79, "DD-PBE0": -4.65, "r²SCAN": -4.98, "PBEsol": -9.5}, "axial_b_MHz": {"HSE06": -3.5, "DD-PBE0": -3.5, "r²SCAN": -3.7, "PBEsol": -4.09}, "principal_values_in_HSE06_MHz": [-11.8, -1.5, -1.07], "axis_of_b_in_HSE06": "-0.43 0.26 0.86"}], "agreement_between_methods": {"about": "Each is against HSE06. The overlap is 1 − Σ|s − s′|/Σ(|s| + |s′|) over all atoms, and is 1 where their spins are the same. The counts and the mean are over the shells above that have a principal value of 5 MHz or more in HSE06, and the mean is of the changes' sizes, in the principal value whose axis lies nearest to that of HSE06's largest. DD-PBE0 has nearly HSE06's share of exact exchange in this host, so their agreement is little test.", "DD-PBE0": {"overlap_of_the_atoms'_spins": 1.0, "shells_with_the_same_sign_of_a": "8 of 8", "same_strongest_shell": true, "mean_change_in_the_largest_principal_value_percent": 2}, "r²SCAN": {"overlap_of_the_atoms'_spins": 0.98, "shells_with_the_same_sign_of_a": "7 of 8", "same_strongest_shell": true, "mean_change_in_the_largest_principal_value_percent": 17}, "PBEsol": {"overlap_of_the_atoms'_spins": 0.94, "shells_with_the_same_sign_of_a": "7 of 8", "same_strongest_shell": true, "mean_change_in_the_largest_principal_value_percent": 27}}, "host_crystal": {"space_group": "P6_3/m", "primitive_cell_Å": ["0.0000 0.0000 -2.9061", "3.8027 -6.5865 0.0000", "-7.6055 0.0000 0.0000"], "supercell_matrix": [[0, 2, 1], [0, 1, -1], [-4, -1, 0]], "nearest_image_Å": 13.2}, "run_times": ["a rough start in PBEsol or PBEsol+U, an HSE06 relaxation, and the couplings in HSE06 and then in the three other methods, in VASP (168 atoms): 5,675 s on 16 vCPUs (AMD EPYC)."]}